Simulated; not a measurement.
{"material": "amorphous SiO₂/largely crystalline HfO₂ with an oxide layer of 75% La and 25% Dy", "family": "dipole layers between amorphous silica and largely crystalline hafnia", "design": {"dopant": "La", "codopant": "Dy", "share": 25}, "added_cations_1e14_per_cm2": {"Dy": 1.81, "La": 5.44}, "method": "Learned potentials made this structure. NEP89 quenched the two films, and PET-MAD relaxed them, and then, with every mass set to 25 u, melted the middle of the stack at 5000 K, held it at 3200 K for 4.5 ps, cooled it to 1400 K in 9 ps and then to 100 K, and relaxed it. r²SCAN in our DFT code at 500 eV (PAW, Γ point, dipole correction) then relaxed it for up to 12 steps, towards 0.12 eV/Å. Atoms tagged 0 stayed where the potentials put them, and those tagged 2 moved as one body. The undoped stacks' and crystalline oxides' values were calculated beforehand in our DFT code, with the same PAW files. A threshold shift is the vacuum step of a blank, which is the same stack with a layer of HfO₂, less this stack's. The learned potential is poor for open 4f shells, so it melted Y in place of Dy, and only the DFT relaxation tells the two apart. There Dy is trivalent, with its 4f electrons held in the core, so their levels are left out of the gap.", "check_against_measurements": "This method missed its check: for six elements, differences between mean shifts were 0.32 V off, where 0.25 was allowed and predicting no change gives 0.44. That supports a large change's direction, and not its size. The other quantities are unchecked. Measured with Dy alone, in other stacks: about −0.25 V from a 1 nm cap, of which an unknown share reached the interface (Van Elshocht et al., Journal of Vacuum Science and Technology B 27, 209, 2009).", "limits": "There is no silicon channel, gate metal or fixed charge, and the layer was put at the interface by hand. The potentials have no explicit long-range electrostatics. PET-MAD's energies favour large dipoles more than r²SCAN's do, so it probably exaggerates differences between layers. The slab's free faces can set its gap. The melt's height is fixed by an assumed volume for each oxide, which the added thickness mostly repeats.", "note": "This is one small glass. Its step scatters from glass to glass by 0.6 to 1.2 V, depending on the layer, so only the mean of many is a prediction. A state's shares are as our DFT code divides it among the atoms, and another division would give other shares.", "caution": "Some of these results are doubtful; see the notes after them.", "zero_of_the_shifts": "The blank only adds HfO₂ to HfO₂, which should shift nothing, yet its vacuum step lies 0.26 ± 0.05 V from that of the stack with no layer, for an unknown cause. So the zero of these shifts is unsure by about that much, and those from the blank were mostly more negative than the measured ones.", "threshold_shift_of_all_cells_V": {"mean": -0.62, "standard_error": 0.06, "cells": 127, "mean_from_the_stack_with_no_layer": -0.359}, "r2SCAN": {"vacuum_step_hafnia_less_silica_eV": 0.025, "slab_gap_eV": 3.859, "highest_filled_state_shares": {"O": 0.95, "Si": 0.0, "Hf": 0.04, "La": 0.0, "Dy": 0.0}, "lowest_empty_state_shares": {"O": 0.6, "Si": 0.09, "Hf": 0.06, "La": 0.16, "Dy": 0.1}, "threshold_shift_V": -1.545, "largest_force_left_eV_per_angstrom": 0.625, "dopants": {"Dy": {"effective_coordination_number": 4.89, "oxygen_bond_angstrom": 2.22, "share_of_its_oxygens_on_Si": 0.5, "share_of_its_oxygens_on_Hf": 0.4}, "La": {"effective_coordination_number": 5.44, "oxygen_bond_angstrom": 2.407, "share_of_its_oxygens_on_Si": 0.33, "share_of_its_oxygens_on_Hf": 0.59}}, "Si_O_Si_bridges": 44, "oxygens_on_one_Si": 8, "O_O_bonds": 0}, "structure_from_the_learned_potentials": {"cell_angstrom": [10.5, 10.5, 30.0], "elements": "O Si O Si O O O Si O O Si Si O O Si Si O Si O Si O O O O O O Si O O Si Si O Si O O O O O O O O O Si O Si Si Si Si O O O O O O O O Si Si O O O O Si Si O O Si O O O O Si O O Hf O Hf O O O O O O O Hf Hf O Hf O O O O O O O O O O O Hf O Hf O O O Hf Hf O Hf O Hf O O O O Hf O O O O O Hf Hf Hf O Hf O Hf O O O O O Hf Hf O Hf Hf Hf O Hf O Hf O O O La O O O O La Dy O O La La La O Dy O O O La", "tags": "10011010111001110001011000111001110010000001100101111000100010110011111012112111111111122212211122222221211122212221212122211111222121122221112211111111111111111111", "positions_angstrom": [[5.59, 1.644, 12.45], [8.084, 5.656, 6.849], [2.458, 1.23, 8.045], [8.825, 9.366, 12.124], [3.998, 6.144, 10.205], [4.621, 7.228, 5.754], [2.303, 3.117, 10.136], [8.967, 0.831, 7.433], [3.83, 7.482, 12.424], [5.79, 8.725, 13.488], [1.638, 2.221, 11.324], [7.81, 8.662, 7.05], [7.625, 8.585, 8.683], [5.485, 8.45, 10.791], [3.001, 6.377, 11.49], [6.609, 9.189, 9.86], [8.011, 5.58, 8.477], [2.859, 3.557, 6.016], [8.404, 7.239, 6.522], [9.428, 10.245, 15.04], [5.014, 1.647, 7.491], [8.191, 6.41, 10.861], [0.302, 2.871, 12.029], [6.356, 9.006, 6.418], [0.539, 3.223, 8.213], [4.599, 8.04, 8.217], [6.407, 2.718, 11.501], [9.494, 4.261, 10.23], [0.407, 0.307, 15.176], [5.016, 5.669, 6.168], [3.93, 6.607, 8.643], [7.588, 9.686, 11.086], [1.216, 7.392, 9.44], [2.969, 5.154, 12.519], [9.648, 1.973, 6.484], [4.716, 5.544, 7.746], [1.29, 0.87, 10.519], [10.43, 6.488, 9.201], [6.643, 5.344, 6.084], [5.637, 10.237, 9.007], [2.336, 6.854, 8.401], [2.965, 3.714, 7.627], [6.07, 1.26, 8.638], [5.85, 4.146, 11.917], [4.809, 8.804, 12.241], [10.417, 3.417, 6.695], [4.815, 8.59, 6.688], [8.42, 6.36, 12.481], [9.85, 0.458, 8.728], [10.074, 9.745, 11.218], [3.916, 10.162, 12.35], [8.797, 10.234, 13.48], [1.646, 7.061, 10.98], [3.967, 4.629, 5.421], [7.546, 1.38, 7.991], [0.984, 8.976, 9.293], [4.129, 1.162, 12.98], [3.644, 0.997, 6.903], [3.87, 9.921, 6.473], [9.304, 4.615, 6.464], [2.784, 2.036, 12.475], [1.226, 3.705, 5.712], [9.065, 5.72, 9.674], [9.385, 3.666, 11.729], [8.76, 9.914, 6.645], [3.258, 1.998, 5.656], [0.267, 10.291, 9.885], [7.172, 6.322, 13.474], [6.103, 2.221, 9.96], [10.158, 7.657, 18.878], [8.056, 2.712, 11.807], [2.073, 2.758, 8.58], [8.498, 10.425, 20.784], [3.275, 9.061, 22.757], [8.505, 3.747, 19.391], [8.5, 7.708, 20.902], [1.523, 7.947, 23.043], [3.337, 7.786, 18.948], [1.487, 7.707, 20.857], [6.821, 7.777, 18.899], [4.959, 10.4, 20.214], [7.852, 6.455, 16.218], [5.088, 2.38, 20.913], [4.362, 5.435, 15.232], [3.177, 1.07, 20.375], [3.36, 6.349, 20.437], [2.81, 10.385, 18.59], [10.274, 0.034, 24.146], [8.522, 4.132, 24.572], [5.021, 4.131, 24.579], [4.999, 5.121, 20.65], [8.525, 1.326, 24.521], [1.526, 9.386, 24.569], [4.998, 7.504, 16.865], [7.004, 10.275, 18.687], [1.593, 5.281, 20.23], [10.273, 9.062, 22.756], [8.522, 9.384, 24.572], [5.023, 6.574, 24.522], [3.275, 5.281, 24.148], [10.27, 1.284, 22.561], [3.275, 0.031, 24.148], [1.52, 6.575, 24.515], [6.83, 4.987, 18.874], [1.519, 1.327, 24.518], [10.303, 1.113, 20.436], [10.306, 6.261, 20.399], [8.553, 5.184, 20.795], [6.774, 0.032, 24.148], [3.276, 3.812, 22.757], [8.522, 2.696, 23.046], [8.506, 2.443, 20.963], [6.769, 3.812, 22.758], [3.275, 1.285, 22.566], [5.024, 9.382, 24.575], [3.135, 6.724, 17.05], [6.768, 6.535, 22.566], [4.996, 10.085, 16.945], [6.771, 9.063, 22.756], [1.491, 2.382, 20.824], [10.273, 6.534, 22.561], [8.522, 7.947, 23.045], [6.772, 5.28, 24.15], [1.449, 8.978, 19.194], [5.426, 3.458, 17.105], [8.54, 9.049, 19.355], [1.499, 10.37, 20.716], [5.138, 9.038, 18.651], [1.526, 4.133, 24.571], [3.275, 6.535, 22.564], [5.027, 1.325, 24.524], [5.067, 7.653, 20.894], [8.525, 6.573, 24.516], [5.07, 3.646, 19.191], [6.732, 6.393, 20.468], [10.274, 3.81, 22.756], [5.023, 7.944, 23.047], [1.525, 2.696, 23.044], [10.274, 5.281, 24.145], [9.987, 2.412, 18.882], [6.729, 1.011, 20.464], [9.328, 8.69, 15.596], [5.022, 2.694, 23.048], [6.772, 1.286, 22.564], [1.687, 5.425, 16.366], [2.022, 2.517, 16.401], [2.461, 0.286, 16.232], [9.061, 7.846, 12.704], [9.906, 5.063, 18.595], [9.318, 4.982, 12.738], [1.72, 8.192, 17.035], [1.473, 3.659, 18.416], [5.17, 5.683, 13.184], [4.026, 1.372, 14.578], [8.134, 0.417, 15.797], [10.113, 6.743, 16.643], [6.338, 1.384, 16.752], [6.962, 8.445, 15.358], [10.24, 10.151, 18.881], [6.057, 5.526, 16.839], [6.846, 2.41, 18.98], [3.467, 2.468, 18.939], [3.729, 5.293, 18.419], [2.663, 3.807, 14.779]]}, "structure_after_r2SCAN": {"cell_angstrom": [10.5, 10.5, 30.0], "elements": "O Si O Si O O O Si O O Si Si O O Si Si O Si O Si O O O O O O Si O O Si Si O Si O O O O O O O O O Si O Si Si Si Si O O O O O O O O Si Si O O O O Si Si O O Si O O O O Si O O Hf O Hf O O O O O O O Hf Hf O Hf O O O O O O O O O O O Hf O Hf O O O Hf Hf O Hf O Hf O O O O Hf O O O O O Hf Hf Hf O Hf O Hf O O O O O Hf Hf O Hf Hf Hf O Hf O Hf O O O La O O O O La Dy O O La La La O Dy O O O La", "tags": "10011010111001110001011000111001110010000001100101111000100010110011111012112111111111122212211122222221211122212221212122211111222121122221112211111111111111111111", "positions_angstrom": [[5.774, 1.567, 12.271], [8.084, 5.656, 6.849], [2.458, 1.23, 8.045], [8.871, 9.292, 12.131], [3.971, 6.116, 10.195], [4.621, 7.228, 5.754], [2.344, 3.135, 10.115], [8.967, 0.831, 7.433], [3.671, 7.525, 12.305], [5.774, 8.368, 13.337], [1.742, 2.173, 11.28], [7.81, 8.662, 7.05], [7.625, 8.585, 8.683], [5.492, 8.327, 10.686], [2.925, 6.32, 11.46], [6.617, 9.16, 9.852], [8.011, 5.58, 8.477], [2.859, 3.557, 6.016], [8.404, 7.239, 6.522], [9.66, 10.367, 15.014], [5.014, 1.647, 7.491], [8.208, 6.312, 10.857], [0.396, 2.786, 11.966], [6.356, 9.006, 6.418], [0.539, 3.223, 8.213], [4.599, 8.04, 8.217], [6.524, 2.735, 11.414], [9.578, 4.219, 10.161], [0.688, 0.087, 14.711], [5.016, 5.669, 6.168], [3.93, 6.607, 8.643], [7.593, 9.55, 11.118], [1.208, 7.39, 9.43], [3.013, 5.097, 12.463], [9.648, 1.973, 6.484], [4.716, 5.544, 7.746], [1.4, 0.836, 10.452], [10.43, 6.488, 9.201], [6.643, 5.344, 6.084], [5.637, 10.237, 9.007], [2.336, 6.854, 8.401], [2.965, 3.714, 7.627], [6.07, 1.26, 8.638], [5.951, 4.137, 11.872], [4.797, 8.703, 12.12], [10.417, 3.417, 6.695], [4.815, 8.59, 6.688], [8.575, 6.268, 12.449], [9.85, 0.458, 8.728], [10.069, 9.884, 11.256], [4.047, 10.13, 12.163], [8.706, 9.997, 13.571], [1.567, 6.986, 10.959], [3.967, 4.629, 5.421], [7.546, 1.38, 7.991], [0.984, 8.976, 9.293], [4.322, 1.098, 12.79], [3.644, 0.997, 6.903], [3.87, 9.921, 6.473], [9.304, 4.615, 6.464], [2.965, 1.978, 12.346], [1.226, 3.705, 5.712], [9.093, 5.677, 9.654], [9.507, 3.605, 11.659], [8.76, 9.914, 6.645], [3.258, 1.998, 5.656], [0.289, 10.307, 9.883], [7.36, 6.217, 13.476], [6.141, 2.295, 9.88], [10.765, 7.562, 18.444], [8.163, 2.68, 11.714], [2.073, 2.758, 8.58], [8.998, 10.291, 20.27], [3.789, 8.916, 22.267], [8.996, 3.599, 18.895], [9.063, 7.575, 20.401], [2.037, 7.802, 22.553], [3.803, 7.686, 18.47], [2.031, 7.557, 20.415], [7.448, 7.635, 18.446], [5.445, 10.276, 19.718], [8.485, 6.334, 15.832], [5.587, 2.255, 20.436], [4.686, 5.558, 14.939], [3.68, 0.949, 19.898], [3.836, 6.215, 19.953], [3.169, 10.369, 18.127], [10.787, -0.111, 23.656], [9.036, 3.986, 24.082], [5.535, 3.986, 24.089], [5.525, 5.008, 20.205], [9.038, 1.181, 24.031], [2.039, 9.24, 24.079], [5.678, 7.198, 16.63], [7.482, 10.131, 18.208], [2.073, 5.145, 19.836], [10.786, 8.916, 22.266], [9.036, 9.238, 24.082], [5.536, 6.429, 24.032], [3.788, 5.136, 23.658], [10.784, 1.139, 22.071], [3.789, -0.114, 23.658], [2.034, 6.43, 24.024], [7.307, 4.857, 18.35], [2.033, 1.182, 24.028], [10.807, 0.977, 19.967], [10.793, 6.133, 19.943], [9.032, 5.024, 20.312], [7.287, -0.113, 23.658], [3.789, 3.666, 22.267], [9.035, 2.551, 22.556], [8.986, 2.304, 20.469], [7.283, 3.667, 22.268], [3.788, 1.14, 22.076], [5.537, 9.237, 24.085], [3.696, 6.562, 16.571], [7.281, 6.39, 22.076], [5.454, 9.737, 16.496], [7.284, 8.918, 22.266], [2.003, 2.243, 20.331], [10.786, 6.389, 22.071], [9.035, 7.802, 22.555], [7.285, 5.135, 23.66], [1.972, 8.876, 18.813], [5.784, 3.313, 16.567], [9.084, 8.944, 18.814], [2.024, 10.214, 20.33], [5.724, 8.786, 18.279], [2.039, 3.988, 24.081], [3.788, 6.39, 22.074], [5.54, 1.18, 24.034], [5.603, 7.547, 20.327], [9.038, 6.428, 24.026], [5.541, 3.546, 18.754], [7.275, 6.248, 19.975], [10.788, 3.664, 22.266], [5.537, 7.799, 22.557], [2.038, 2.551, 22.554], [10.788, 5.136, 23.655], [10.487, 2.298, 18.444], [7.231, 0.876, 19.975], [9.432, 8.962, 15.903], [5.536, 2.549, 22.558], [7.285, 1.141, 22.074], [2.161, 5.282, 16.059], [2.301, 2.323, 16.024], [2.716, 0.03, 15.846], [9.268, 7.749, 12.602], [10.383, 4.982, 18.132], [9.489, 4.914, 12.664], [2.294, 8.063, 16.442], [1.948, 3.537, 18.028], [5.306, 5.896, 12.887], [4.312, 1.234, 14.379], [8.755, 1.071, 15.6], [10.661, 6.706, 16.258], [6.664, 1.224, 16.356], [7.287, 8.233, 15.144], [10.795, 10.059, 18.434], [6.668, 5.262, 16.273], [7.304, 2.304, 18.501], [3.99, 2.344, 18.455], [4.17, 5.148, 18.033], [3.146, 3.657, 14.586]]}, "notes_on_the_results": {"known_limit": "Where our DFT code holds a lanthanide's 4f shell in the core, it uses pslibrary's PAW files with an added f projector. That projector was set by agreement with VASP, so a repeat in VASP isn't wholly independent. "}, "run_times": ["melt and quench of 2 cells with the learned potential PET-MAD, 64 runs (164 atoms): 2,838 to 6,521 s each on 4 vCPUs (AMD EPYC, Intel Xeon).", "r²SCAN relaxation in our DFT code, 127 runs (164 atoms): 148 to 838 s each on 16 vCPUs (AMD EPYC, Intel Xeon).", "HSE06 single point in our DFT code, 4 runs (164 atoms): 502 to 893 s each on 16 vCPUs (AMD EPYC, Intel Xeon)."]}